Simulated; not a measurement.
{"formula": "LaIr2P2", "space_group": "P4/nmm", "property": "Bader charges", "method": {"name": "r²SCAN, with Bader's analysis of the density", "program": "our DFT code", "known_error": "In our tests on over 100 crystals, our DFT code's and VASP's mean charges of an element differed by 0.01 e in the median, and by about 0.3 e at most, in perchlorates, where our DFT code's match a calculation with all the electrons."}, "notes": ["Sites are numbered by element in the order of the structure's list, and are given only where an element's atoms differ by 0.05 e or more.", "A Bader charge is not an oxidation state: in a salt it's usually smaller, and in an alloy it also counts how the atoms share the space.", "Our own script averages the atoms' charges, and gives any maximum of the density on a bond between two like atoms of a non-metal or metalloid to those atoms.", "Electrons between the atoms, as in an electride, count as an atom's unless the density has a maximum there.", "The values leave out spin–orbit coupling."], "caution": "The crystal's structure or ground state is in some doubt; see the notes after the results.", "values": {"mean_charges_e": {"La": 1.6, "Ir": -0.57, "P": -0.22}, "charges_of_unlike_sites_e": {"Ir1": -0.47, "Ir2": -0.68, "P1": -0.15, "P2": -0.3}, "mean_basin_volumes_Å3": {"La": 18.9, "Ir": 18.7, "P": 14.4}}, "structure": {"origin_choice": 2, "cell": {"a": 4.195, "c": 9.667}, "sites": [["La", "2c", 0.25, 0.25, 0.2579], ["Ir", "2a", 0.75, 0.25, 0], ["Ir", "2c", 0.25, 0.25, 0.6109], ["P", "2b", 0.75, 0.25, 0.5], ["P", "2c", 0.25, 0.25, 0.8614]], "relaxed_in": "r²SCAN", "starting_structure": "a calculated one from the Open Quantum Materials Database"}, "ground_state": {"method": "r²SCAN", "program": "our DFT code", "energy_above_hull_meV_per_atom": 19, "magnetic_order": "none"}, "notes_on_the_results": {"notes": ["The remaining notes are on the crystal's structure and ground state.", "The crystal lies 19 meV per atom above another structure of this formula, one from our own calculations in space group C2."]}, "run_times": {"this_property": ["Our DFT code, r²SCAN single point with Bader charges (10 atoms, 576 k-points): 30 s on 4 vCPUs (AMD EPYC)."]}}